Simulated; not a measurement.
{"formula": "BaSrTa2O7", "space_group": "Immm", "property": "Raman spectrum", "method": {"name": "harmonic modes at Γ, from force constants, Born charges and Raman tensors by perturbation theory in r²SCAN, with Placzek's formula for a powder's areas at 532 nm and 300 K, off resonance", "program": "The DFT code, with our own scripts for the modes, their symmetries and their areas", "known_error": "In our tests on 40 insulators, half of 110 measured Raman lines were met within 1.4%, and nine in ten within 7%; the line of largest area was the one that is measured strongest in 8 of 10 crystals (whose spectra we took from memory), and no efficiency was set against a measured one."}, "notes": ["Strongest means of largest area. Widths aren't calculated, and a narrow line may stand taller.", "Only a few kinds of bond are examined in naming a mode's motion, so it may also stretch others.", "The values leave out spin–orbit coupling.", "The remaining notes are on the crystal's structure and ground state.", "The gap in r²SCAN is typically 20 to 30% too narrow, by our tests."], "caution": "Some of these results are doubtful; see the notes after them.", "values": {"lines_allowed_by_symmetry": 30, "strongest_line_cm-1": 813, "strongest_line_percent_of_area": 20, "strongest_line_efficiency_1e-9_per_cm_per_sr": 180, "total_efficiency_1e-9_per_cm_per_sr": 880, "lines": [{"frequency_cm-1": 61, "symmetry": "B2g", "area_percent_of_strongest": 76, "kinetic_energy_and_motion": "Ta 85%"}, {"frequency_cm-1": 66, "symmetry": "B1g", "area_percent_of_strongest": 2, "kinetic_energy_and_motion": "Ta 99%"}, {"frequency_cm-1": 75, "symmetry": "Ag", "area_percent_of_strongest": 16, "kinetic_energy_and_motion": "Ba 95%"}, {"frequency_cm-1": 76, "symmetry": "B3g", "area_percent_of_strongest": 6, "kinetic_energy_and_motion": "Ta 92%"}, {"frequency_cm-1": 91, "symmetry": "B2g", "area_percent_of_strongest": 2, "kinetic_energy_and_motion": "Ba 85%"}, {"frequency_cm-1": 92, "symmetry": "B3g", "area_percent_of_strongest": 4, "kinetic_energy_and_motion": "Ta 58%, Ba 38%"}, {"frequency_cm-1": 136, "symmetry": "B3g", "area_percent_of_strongest": "<1", "kinetic_energy_and_motion": "Ba 54%, Ta 26%, O 21%"}, {"frequency_cm-1": 137, "symmetry": "Ag", "area_percent_of_strongest": 8, "kinetic_energy_and_motion": "Ta 81%, O 19%"}, {"frequency_cm-1": 186, "symmetry": "B2g", "area_percent_of_strongest": 22, "kinetic_energy_and_motion": "O 99%"}, {"frequency_cm-1": 189, "symmetry": "Ag", "area_percent_of_strongest": "<1", "kinetic_energy_and_motion": "O 66%, Ta 34%"}, {"frequency_cm-1": 209, "symmetry": "Ag", "area_percent_of_strongest": 4, "kinetic_energy_and_motion": "O 60%, Ta 36%"}, {"frequency_cm-1": 211, "symmetry": "B3g", "area_percent_of_strongest": 25, "kinetic_energy_and_motion": "O 91%"}, {"frequency_cm-1": 240, "symmetry": "B1g", "area_percent_of_strongest": 4, "kinetic_energy_and_motion": "O 99%"}, {"frequency_cm-1": 279, "symmetry": "B3g", "area_percent_of_strongest": 90, "kinetic_energy_and_motion": "O 98%"}, {"frequency_cm-1": 284, "symmetry": "B2g", "area_percent_of_strongest": 81, "kinetic_energy_and_motion": "O 98%"}, {"frequency_cm-1": 288, "symmetry": "Ag", "area_percent_of_strongest": 5, "kinetic_energy_and_motion": "O 98%"}, {"frequency_cm-1": 303, "symmetry": "B3g", "area_percent_of_strongest": "<1", "kinetic_energy_and_motion": "O 85%"}, {"frequency_cm-1": 318, "symmetry": "Ag", "area_percent_of_strongest": 14, "kinetic_energy_and_motion": "O 93%"}, {"frequency_cm-1": 337, "symmetry": "B1g", "area_percent_of_strongest": 7, "kinetic_energy_and_motion": "O 100%"}, {"frequency_cm-1": 340, "symmetry": "B2g", "area_percent_of_strongest": "<1", "kinetic_energy_and_motion": "O 100%"}, {"frequency_cm-1": 405, "symmetry": "Ag", "area_percent_of_strongest": 3, "kinetic_energy_and_motion": "O 84%, Ta 16%"}, {"frequency_cm-1": 431, "symmetry": "Ag", "area_percent_of_strongest": 6, "kinetic_energy_and_motion": "O 89%"}, {"frequency_cm-1": 483, "symmetry": "Ag", "area_percent_of_strongest": 4, "kinetic_energy_and_motion": "O 94%"}, {"frequency_cm-1": 506, "symmetry": "B3g", "area_percent_of_strongest": 3, "kinetic_energy_and_motion": "O 100%; stretches Ta–O"}, {"frequency_cm-1": 542, "symmetry": "B1g", "area_percent_of_strongest": "<1", "kinetic_energy_and_motion": "O 100%; stretches Ta–O"}, {"frequency_cm-1": 546, "symmetry": "B2g", "area_percent_of_strongest": 12, "kinetic_energy_and_motion": "O 100%; stretches Ta–O"}, {"frequency_cm-1": 562, "symmetry": "B3g", "area_percent_of_strongest": 4, "kinetic_energy_and_motion": "O 100%; stretches Ta–O"}, {"frequency_cm-1": 691, "symmetry": "B3g", "area_percent_of_strongest": "<1", "kinetic_energy_and_motion": "O 95%; stretches Ta–O"}, {"frequency_cm-1": 813, "symmetry": "Ag", "area_percent_of_strongest": 100, "kinetic_energy_and_motion": "O 93%; stretches Ta–O"}, {"frequency_cm-1": 863, "symmetry": "B3g", "area_percent_of_strongest": "<1", "kinetic_energy_and_motion": "O 100%; stretches Ta–O"}], "optical_modes_by_where_symmetry_allows_them": {"Raman": "10Ag + 4B1g + 6B2g + 10B3g", "infrared": "11B1u + 11B2u + 8B3u", "neither Raman nor infrared": "3Au"}, "mean_electronic_permittivity": 4.28}, "structure": {"cell": {"a": 3.993, "b": 7.838, "c": 20.294}, "sites": [["Ba", "4i", 0, 0, 0.2378], ["Sr", "2a", 0, 0, 0], ["Sr", "2d", 0.5, 0, 0.5], ["Ta", "8l", 0, 0.2519, 0.3972], ["O", "4h", 0, 0.2129, 0.5], ["O", "4i", 0, 0, 0.3877], ["O", "4j", 0.5, 0, 0.0795], ["O", "8l", 0, 0.2464, 0.0924], ["O", "8l", 0, 0.2964, 0.3072]], "relaxed_in": "r²SCAN", "starting_structure": "a measured one from the Crystallography Open Database"}, "ground_state": {"method": "r²SCAN", "program": "dft", "energy_above_hull_meV_per_atom": 0, "magnetic_order": "none"}, "notes_on_the_results": {"notes": ["The line at 279 cm⁻¹ is 90% as strong as the strongest, so a small error could make them change places.", "In the vibration at 813 cm⁻¹, with the largest move of an atom taken as 0.1 Å, the first-order changes of length include −0.01 to +0.11 Å for Ta–O (1.86 to 2.11 Å long, and changing most at 1.86) and −0.04 to −0.01 Å for Ba–O (2.71 to 3.04 Å long, and changing most at 2.71).", "For the three strongest lines, the sites with at least 15% of the kinetic energy are: O5 (92%) in the Ag line at 813 cm⁻¹; O5 (81%) and O4 (15%) in the B3g line at 279 cm⁻¹; O5 (92%) in the B2g line at 284 cm⁻¹. An element's sites are numbered in the structure's order.", "A separate calculation of its harmonic spectrum, by frozen waves, found no imaginary mode at its own wavevectors."]}, "run_times": {"this_property": ["r²SCAN DFPT Γ-point phonons, permittivity and Born charges with their ground state (22 atoms, 36 k-points, further k-points of its own for the field's response): 45 s on 16 vCPUs (AMD EPYC).", "r²SCAN DFPT Raman tensors and χ⁽²⁾ with their ground state (22 atoms, 15 k-points, 120-point k-mesh for the density and further k-points of its own for the field's response): 2.5 min on 16 vCPUs (AMD EPYC).", "Together these used 52 vCPU-minutes."]}}